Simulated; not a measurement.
{"formula": "Sr2CdGe2OS6", "space_group": "P-42_1m", "property": "relaxed structure and ground state", "method": {"name": "vdW-DF3-opt2", "program": "VASP 6.6.1", "in_general": "The crystal is relaxed with density functional theory in VASP, a plane-wave PAW code, using vdW-DF3-opt2, a nonlocal van der Waals functional, with spin. DFT starts from a learned potential's guess (PET-MAD or PET-OMat) where that lies near the starting structure, and from the starting structure too where the guess goes far. A few collinear magnetic orders are tried wherever a moment survives, and the relaxation keeps the starting symmetry unless such an order lowers it. All this is at 0 K, for perfectly ordered crystals, without zero-point energy, spin–orbit coupling or a Hubbard U. VASP gives the energies, forces and stresses, and our own optimiser moves the atoms and the cell, with the stress corrected for the finite cutoff."}, "structure": {"cell": {"a": 9.622, "c": 6.188}, "sites": [["Sr", "4e", 0.1538, 0.6538, 0.4884], ["Cd", "2a", 0, 0, 0], ["Ge", "4e", 0.3746, 0.8746, 0.0968], ["O", "2c", 0, 0.5, 0.7801], ["S", "4e", 0.3652, 0.8652, 0.7468], ["S", "8f", 0.0634, 0.1818, 0.7277]], "relaxed_in": "vdW-DF3-opt2", "starting_structure": "a measured one from the Crystallography Open Database", "before_relaxation": {"space_group": "P-42_1m", "cell": {"a": 9.608, "c": 6.208}, "sites": [["Sr", "4e", 0.1563, 0.6563, 0.4885], ["Cd", "2a", 0, 0, 0], ["Ge", "4e", 0.3757, 0.8757, 0.0952], ["O", "2c", 0, 0.5, 0.7896], ["S", "4e", 0.3658, 0.8658, 0.75], ["S", "8f", 0.0624, 0.1842, 0.734]]}}, "values": {"volume_Å3_per_atom": 23.87, "density_g_per_cm3": 3.72, "formation_energy_eV_per_atom": -1.299, "band_gap_eV": 2.24, "least_direct_gap_eV": 2.31, "magnetic_order": "none"}, "measured": ["The calculation began from the structure of COD 7245028 (Tian et al., RSC Advances, 2022, doi:10.1039/D2RA02605H)."], "notes_on_the_results": {"notes": ["Relaxed Sr₂CdGe₂OS₆: space group P-42_1m, 24 atoms in the primitive cell, 23.87 Å³ per atom, 3.72 g/cm³", "Neighbours: Sr has 1 O at 2.76 Å and 7 S at 3.01 to 3.29 Å. Cd has 4 S at 2.50 Å [CdS₄ tetrahedron, angles 95 to 117°]. Ge has 1 O at 1.87 Å and 3 S (1 at 2.17 and 2 at 2.23 Å) [GeOS₃ tetrahedron, angles 100 to 118°]. O has 2 Ge at 1.87 Å (132° apart) and 2 Sr at 2.76 Å. S1 has 1 Ge at 2.17 Å and 3 Sr (2 at 3.14 and 1 at 3.29 Å). S2 has 1 Ge at 2.23 Å, 1 Cd at 2.50 Å (Ge–S–Cd 109°) and 2 Sr at 3.01 and 3.04 Å. The shortest Ge–Ge distance is 3.41 Å, Sr–Ge 3.73 Å and Cd–Ge 3.85 Å.", "Formation energy: −1.299 eV per atom, from fcc Sr (space group Fm-3m), hcp Cd (space group P6_3/mmc), Ge (space group Fd-3m), O₂ molecules and orthorhombic S₈ (space group Fddd).", "Magnetism: no moments survive from a start with parallel spins.", "Band gap (vdW-DF3-opt2): 2.24 eV, indirect, from Z to Γ. The least direct gap is 2.31 eV, at Γ."]}, "run_times": {"this_calculation": ["The learned potential PET-MAD, first guess at the structure, which DFT may not use (24 atoms): 12 s on 4 vCPUs (AMD EPYC).", "VASP, vdW-DF3-opt2 single point, 2 runs (24 atoms): 74 s (8 k-points, spin-polarised, light settings) and 2.5 min (45 k-points) on 32 vCPUs.", "The learned potential PET-OMat, finite-difference Hessian to precondition DFT's relaxation (24 atoms): 11 s on 4 vCPUs (AMD EPYC).", "VASP, vdW-DF3-opt2 relaxation (24 atoms, 8 k-points, 3 steps): 3.6 min on 32 vCPUs (AMD EPYC).", "VASP, vdW-DF3-opt2 single point with band energies (24 atoms, 16 k-points, bands at 59 k-points): 7.7 min on 32 vCPUs (Intel Xeon).", "Together these used 8.1 vCPU-hours."]}}